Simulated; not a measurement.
{"formula": "Rh4B3", "space_group": "R-3m", "property": "Bader charges", "method": {"name": "r²SCAN, with Bader's analysis of the density", "program": "our DFT code", "known_error": "In our tests on over 100 crystals, our DFT code's and VASP's mean charges of an element differed by 0.01 e in the median, and by about 0.3 e at most, in perchlorates, where our DFT code's match a calculation with all the electrons."}, "notes": ["Sites are numbered by element in the order of the structure's list, and are given only where an element's atoms differ by 0.05 e or more.", "A Bader charge is not an oxidation state: in a salt it's usually smaller, and in an alloy it also counts how the atoms share the space.", "Our own script averages the atoms' charges, and gives any maximum of the density on a bond between two like atoms of a non-metal or metalloid to those atoms.", "Electrons between the atoms, as in an electride, count as an atom's unless the density has a maximum there."], "structure": {"cell": {"a": 3.326, "c": 23.932}, "sites": [["Rh", "6c", 0, 0, 0.2063], ["Rh", "6c", 0, 0, 0.3762], ["B", "3a", 0, 0, 0], ["B", "6c", 0, 0, 0.094]], "relaxed_in": "r²SCAN", "starting_structure": "a calculated one from the Open Quantum Materials Database"}, "values": {"mean_charges_e": {"Rh": -0.12, "B": 0.16}, "charges_of_unlike_sites_e": {"Rh1": -0.21, "Rh2": -0.04, "B1": 0.11, "B2": 0.19}, "mean_basin_volumes_Å3": {"Rh": 14.2, "B": 6.5}}, "ground_state": {"method": "r²SCAN", "program": "our DFT code", "energy_above_hull_meV_per_atom": 0, "magnetic_order": "none"}, "run_times": {"this_property": ["Our DFT code, r²SCAN single point with Bader charges (7 atoms, 1,350 k-points): 31 s on 4 vCPUs (AMD EPYC)."]}}